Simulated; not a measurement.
{"formula": "Ta9VO25", "space_group": "I-4", "property": "point defect", "of": {"defect": "N on O's site", "site": ["O", "8g", 0.0563, 0.4275, 0.4885]}, "method": {"name": "HSE06 supercell at one k-point, with the atoms held where r²SCAN left them after a search in PBEsol, and corrected for its size", "program": "VASP 6.6.1, with our DFT code for the band gap and the permittivities, and pydefect 0.10.1 for the correction", "known_error": "Only two deep acceptors' levels were checked, which were 0.06 and 0.13 eV deeper than measured."}, "notes": ["VASP then ran HSE06 on six of the defect's structures and on the perfect cell, with the atoms held. Those are the states that were stable in r²SCAN or might become so, and the hybrid hasn't tested any other charge. The valence-band top is the perfect cell's highest level, moved by r²SCAN's step from its k-point to the true top, and the gap of 4.0 eV is HSE06's by our DFT code. These values leave out spin–orbit coupling, which hardly changes the ground state's gap.", "In such a compound of Ta and V, HSE06's gap may be too wide as well as too narrow, and the levels' depths err with it.", "The remaining notes are on the crystal's structure and ground state.", "In our tests on thirteen oxides of pentavalent V, the gap in r²SCAN was from 13% narrower than the measured one to 30% wider, and more often wider."], "caution": "Some of these results are doubtful; see the notes after them.", "structure": {"cell": {"a": 15.734, "c": 3.828}, "sites": [["Ta", "2a", 0, 0, 0], ["Ta", "8g", 0.1033, 0.2201, 0.9984], ["Ta", "8g", 0.1184, 0.6764, 0.997], ["V", "2c", 0, 0.5, 0.25], ["O", "2b", 0, 0, 0.5], ["O", "8g", 0.0114, 0.7211, 0.9954], ["O", "8g", 0.052, 0.1157, 0], ["O", "8g", 0.0563, 0.4275, 0.4885], ["O", "8g", 0.1128, 0.2524, 0.4975], ["O", "8g", 0.1475, 0.6585, 0.5024], ["O", "8g", 0.1767, 0.7833, 0.0066]], "relaxed_in": "r²SCAN", "starting_structure": "a calculated one from the Materials Project"}, "values": {"host_band_gap_eV": 4.05, "stable_charges": [3, -1], "further_charges_may_be_stable": true, "transition_levels": [{"charges": "+3/-1", "above_valence_band_eV": 1.99, "below_conduction_band_eV": 2.05}]}, "ground_state": {"method": "r²SCAN", "program": "our DFT code", "energy_above_hull_meV_per_atom": 0, "magnetic_order": "none"}, "notes_on_the_results": {"notes": ["Charges from +3 to −1 were calculated, in a supercell of 105 atoms whose images lie 11.5 Å apart. There, at one mean-value k-point, away from Γ, VASP relaxed 16 defect structures with PBEsol, and then, with r²SCAN, the best at each charge that the defect held. A relaxation stops, often at its first step in the second functional, once it is predicted to gain under 4 meV more in the first or 8 meV in the second, and that gain is counted. One that runs out of steps may have up to 50 meV left. The size correction (after Kumagai and Oba) uses a static permittivity of 35 to 55 by axis. Of three sites it is on the one that is lowest at a charge of −1, by 0.21 and 0.35 eV in PBEsol. Its other charges were started only there, and on another site its levels may differ. Of the seven sites that O has, only three were calculated.", "As the Fermi level rises through the gap, the defect's charge goes from +3 to −1. (+3/−1) lies 1.99 eV above the valence-band top and 2.05 eV below the conduction-band bottom. It takes more than one electron at once (negative U), and there the charge +2 lies 0.07 eV higher, +1 lies 0.37 eV higher and 0 lies 0.24 eV higher.", "Counting from the valence-band top, the study from r²SCAN's energies, in the same gap, has (+3/−1) at 1.89 eV.", "At a charge of −1, it has 1 V at 1.69 Å and 1 Ta at 1.96 Å, where O had 1 V at 1.71 Å and 1 Ta at 2.02 Å. At a charge of +3, it has 2 O at 1.42 Å, where O had 1 V at 1.71 Å and 1 Ta at 2.02 Å (of which 1 Ta is now 2.36 Å away and 1 V is now 2.00 Å away), and lies 1.3 Å off the site.", "At a charge of −1, HSE06 leaves a force of 0.9 eV/Å, net of any in the perfect cell, on an atom, so that state might gain up to some tenths of an eV by relaxing.", "No charge more positive than +3 was calculated, though it may reach one, so a level may be missing. Only the nearest neighbours are listed, so longer bonds may be left out."]}, "run_times": {"this_property": ["Our DFT code, r²SCAN single point (35 atoms, 24 k-points): 26 s on 4 vCPUs (AMD EPYC).", "Our DFT code, HSE06 single point with band energies (35 atoms, 24 k-points, bands at 3 k-points): 5.2 min on 16 vCPUs (AMD EPYC).", "Our DFT code, r²SCAN single point with band energies (35 atoms, 40 k-points, bands at 4 k-points): 15 s on 16 vCPUs (AMD EPYC).", "Our DFT code, r²SCAN DFPT Γ-point phonons, permittivity and Born charges with their ground state (35 atoms, 24 k-points, further k-points of its own for the field's response): 2.6 min on 16 vCPUs (AMD EPYC).", "Our DFT code, r²SCAN DFPT Γ-point phonons with their ground state (35 atoms, 80 k-points): 4.8 min on 16 vCPUs (AMD EPYC).", "pydefect, finite-size charge corrections, 26 runs: 2 to 4 s each on 4 vCPUs, summing to 61 s.", "Its runs, timed or not, include those on the perfect crystal, and the semilocal search for the defect's structures."]}}